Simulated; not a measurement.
{"formula": "OsC6N4H8Cl4", "space_group": "P-1", "property": "band gap and magnetic moments under pressure", "method": {"name": "r²SCAN+rVV10, from cells of slightly less and more volume with the shape and atoms relaxed, at 0 K", "program": "dft", "known_error": "In our tests of r²SCAN on nine mostly stiff crystals without moments, the gap's dE/d ln V was on average 1.0 eV from the measured one and its dE/dP 7 meV per GPa, though a soft crystal's error per GPa can be many times that, and those tests say nothing of a magnet's slopes."}, "notes": ["Its molecules, chains or layers are only weakly bound to one another, so the modulus, and any slope per GPa, is rough.", "The slopes leave out spin–orbit coupling, which can change them.", "The remaining notes are on the crystal's structure and ground state.", "Without a U, the gap in r²SCAN+rVV10 of a compound with moments on an open d shell can be several times too narrow.", "With spin–orbit coupling a gap in r²SCAN+rVV10 is usually too narrow, so it needn't be nearer the real one than the gap without.", "The magnetic orders were compared without spin–orbit coupling, which is strong on Os, and can change which is lowest.", "r²SCAN+rVV10 can choose the wrong magnetic order, or give one to a crystal that really has none."], "caution": "Some of these results are doubtful; see the notes after them.", "values": {"gap_slope_with_pressure_meV_per_GPa": -18.9, "gap_slope_with_log_volume_eV": 0.29, "least_direct_gap_slope_with_log_volume_eV": 0.09, "log_moment_slope_with_log_volume": 0.13, "hydrostatic_bulk_modulus_GPa": 15.5}, "structure": {"cell": {"a": 6.47, "b": 7.015, "c": 7.412, "alpha": 114.78, "beta": 110.42, "gamma": 93.65}, "sites": [["Os", "1a", 0, 0, 0], ["C", "2i", 0.2844, 0.2962, 0.4914], ["C", "2i", 0.3707, 0.7518, 0.4605], ["C", "2i", 0.4957, 0.6421, 0.3501], ["N", "2i", 0.274, 0.1566, 0.2949], ["N", "2i", 0.4871, 0.1312, 0.3288], ["H", "2i", 0.1336, 0.3441, 0.5053], ["H", "2i", 0.194, 0.7563, 0.4028], ["H", "2i", 0.433, 0.5315, 0.1785], ["H", "2i", 0.4799, 0.9772, 0.7944], ["Cl", "2i", 0.1563, 0.7011, 0.9012], ["Cl", "2i", 0.1812, 0.1439, 0.8468]], "relaxed_in": "r²SCAN+rVV10", "starting_structure": "a measured one from the Crystallography Open Database"}, "ground_state": {"method": "r²SCAN+rVV10", "program": "dft", "energy_above_hull_meV_per_atom": 229, "band_gap_eV": 0.69, "band_gap_with_spin_orbit_eV": 0.58, "magnetic_order": "antiferromagnetic"}, "notes_on_the_results": {"notes": ["With 2% less and more volume (steps of 0.02 in ln V), and the shape and atoms relaxed, in the same magnetic order, the pressure changes by +0.34 and −0.28 GPa, which is a bulk modulus of 15.5 GPa. Each 1% of volume changes a by 0.31%, b by 0.53% and c by 0.32%, and the angles too.", "The r²SCAN+rVV10 gap changes by −6 meV when squeezed and by +5 meV when stretched, so dE/d ln V is 0.29 eV and dE/dP is −18.9 meV per GPa.", "The least direct gap changes by −2 meV when squeezed and by +1 meV when stretched, so its dE/d ln V is 0.09 eV and its dE/dP is −5.8 meV per GPa.", "The integral of the spin density's size, which is 0.10 μB per atom, changes by −0.28% when squeezed and by +0.25% when stretched, so d ln m/d ln V is 0.13.", "A slope of under 1 eV in the volume is within the method's error, so even its sign is unsure."]}, "run_times": {"this_property": ["r²SCAN+rVV10 relaxation in a fixed cell, 11 runs (46 atoms, 72 k-points, spin-polarised): from 88 s (4 steps) to 6.3 min (6 steps) on 16 vCPUs (Intel Xeon), summing to 38 min.", "r²SCAN+rVV10 single point with band energies, 3 runs (46 atoms, 72 k-points, spin-polarised): from 61 s (bands at 50 k-points) to 1.8 min (bands at 53 k-points) on 16 vCPUs (Intel Xeon), summing to 4.2 min.", "Together these used 11 vCPU-hours."]}}